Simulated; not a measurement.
{"formula": "Mg2CdZn2Se5", "space_group": "Imm2", "property": "Raman spectrum", "method": {"name": "harmonic modes at Γ, from force constants by displacements in r²SCAN+rVV10, and Born charges and Raman tensors by perturbation theory in r²SCAN, with Placzek's formula for a powder's areas at 532 nm and 300 K, off resonance", "program": "The DFT code, with our own scripts for the modes, their symmetries and their areas", "known_error": "In our tests on 40 insulators, half of 110 measured Raman lines were met within 1.4%, and nine in ten within 7%; the line of largest area was the one that is measured strongest in 8 of 10 crystals (whose spectra we took from memory), and no efficiency was set against a measured one."}, "notes": ["Strongest means of largest area. Widths aren't calculated, and a narrow line may stand taller.", "Only a few kinds of bond are examined in naming a mode's motion, so it may also stretch others.", "The remaining notes are on the crystal's structure and ground state.", "The gap in r²SCAN+rVV10 is typically 20 to 30% too narrow, by our tests."], "caution": "Some of these results are doubtful; see the notes after them.", "values": {"lines_allowed_by_symmetry": 27, "strongest_line_cm-1": 64, "strongest_line_percent_of_area": 21, "strongest_line_efficiency_1e-9_per_cm_per_sr": 37, "total_efficiency_1e-9_per_cm_per_sr": 180, "lines": [{"frequency_cm-1": 44, "symmetry": "B1", "area_percent_of_strongest": null, "kinetic_energy_and_motion": "Cd 47%, Se 44%"}, {"frequency_cm-1": 46, "symmetry": "A2", "area_percent_of_strongest": null, "kinetic_energy_and_motion": "Se 55%, Zn 41%"}, {"frequency_cm-1": 62, "symmetry": "B1", "area_percent_of_strongest": "<1", "kinetic_energy_and_motion": "Se 54%, Zn 31%"}, {"frequency_cm-1": 64, "symmetry": "B2", "area_percent_of_strongest": 100, "kinetic_energy_and_motion": "Se 37%, Cd 32%, Zn 30%"}, {"frequency_cm-1": 74, "symmetry": "A1", "area_percent_of_strongest": 83, "kinetic_energy_and_motion": "Se 48%, Cd 34%"}, {"frequency_cm-1": 74, "symmetry": "A2", "area_percent_of_strongest": "<1", "kinetic_energy_and_motion": "Se 68%, Mg 20%"}, {"frequency_cm-1": 82, "symmetry": "B2", "area_percent_of_strongest": 11, "kinetic_energy_and_motion": "Se 44%, Zn 34%"}, {"frequency_cm-1": 96, "symmetry": "A1", "area_percent_of_strongest": 18, "kinetic_energy_and_motion": "Se 59%, Zn 25%"}, {"frequency_cm-1": 120, "symmetry": "A1", "area_percent_of_strongest": 80, "kinetic_energy_and_motion": "Se 62%, Zn 25%"}, {"frequency_cm-1": 123, "symmetry": "B2", "area_percent_of_strongest": 7, "kinetic_energy_and_motion": "Se 66%, Zn 18%"}, {"frequency_cm-1": 171, "symmetry": "B2", "area_percent_of_strongest": "<1", "kinetic_energy_and_motion": "Se 90%"}, {"frequency_cm-1": 177, "symmetry": "B1", "area_percent_of_strongest": 14, "kinetic_energy_and_motion": "Se 65%, Cd 30%"}, {"frequency_cm-1": 179, "symmetry": "A1", "area_percent_of_strongest": 29, "kinetic_energy_and_motion": "Se 37%, Zn 29%, Cd 28%"}, {"frequency_cm-1": 181, "symmetry": "A1", "area_percent_of_strongest": 32, "kinetic_energy_and_motion": "Se 91%"}, {"frequency_cm-1": 187, "symmetry": "B2", "area_percent_of_strongest": 1, "kinetic_energy_and_motion": "Se 72%, Cd 19%"}, {"frequency_cm-1": 195, "symmetry": "A2", "area_percent_of_strongest": 12, "kinetic_energy_and_motion": "Se 53%, Zn 47%; stretches Zn–Se"}, {"frequency_cm-1": 197, "symmetry": "B1", "area_percent_of_strongest": 4, "kinetic_energy_and_motion": "Se 57%, Zn 42%; stretches Zn–Se"}, {"frequency_cm-1": 200, "symmetry": "A1", "area_percent_of_strongest": 7, "kinetic_energy_and_motion": "Se 50%, Zn 44%; stretches Zn–Se"}, {"frequency_cm-1": 201, "symmetry": "B2", "area_percent_of_strongest": 2, "kinetic_energy_and_motion": "Se 49%, Zn 46%; stretches Zn–Se"}, {"frequency_cm-1": 214, "symmetry": "A1", "area_percent_of_strongest": 15, "kinetic_energy_and_motion": "Se 53%, Zn 47%; stretches Zn–Se"}, {"frequency_cm-1": 219, "symmetry": "B2", "area_percent_of_strongest": 10, "kinetic_energy_and_motion": "Se 57%, Zn 42%; stretches Zn–Se"}, {"frequency_cm-1": 277, "symmetry": "A1", "area_percent_of_strongest": 27, "kinetic_energy_and_motion": "Mg 77%, Se 23%; stretches Mg–Se"}, {"frequency_cm-1": 280, "symmetry": "A2", "area_percent_of_strongest": "<1", "kinetic_energy_and_motion": "Mg 76%, Se 24%; stretches Mg–Se"}, {"frequency_cm-1": 283, "symmetry": "B1", "area_percent_of_strongest": 17, "kinetic_energy_and_motion": "Mg 76%, Se 24%; stretches Mg–Se"}, {"frequency_cm-1": 291, "symmetry": "B2", "area_percent_of_strongest": 5, "kinetic_energy_and_motion": "Mg 80%, Se 19%; stretches Mg–Se"}, {"frequency_cm-1": 297, "symmetry": "A1", "area_percent_of_strongest": 3, "kinetic_energy_and_motion": "Mg 79%, Se 20%; stretches Mg–Se"}, {"frequency_cm-1": 312, "symmetry": "B2", "area_percent_of_strongest": 2, "kinetic_energy_and_motion": "Mg 91%; stretches Mg–Se"}], "optical_modes_by_where_symmetry_allows_them": {"Raman": "4A2", "Raman and infrared": "9A1 + 5B1 + 9B2"}, "mean_electronic_permittivity": 5.43}, "structure": {"cell": {"a": 4.116, "b": 20.595, "c": 5.891}, "sites": [["Mg", "4d", 0, 0.2003, 0], ["Cd", "2a", 0, 0, 0.0048], ["Zn", "4d", 0, 0.4004, 0.0013], ["Se", "2b", 0, 0.5, 0.2265], ["Se", "4d", 0, 0.1029, 0.2705], ["Se", "4d", 0, 0.3035, 0.2442]], "relaxed_in": "r²SCAN+rVV10", "starting_structure": "a calculated one, made by putting other elements into a structure from the Materials Project or the Crystallography Open Database and relaxing it with the learned potential PET-OMat"}, "ground_state": {"method": "r²SCAN+rVV10", "program": "dft", "energy_above_hull_meV_per_atom": 21, "magnetic_order": "none"}, "notes_on_the_results": {"notes": ["Its lines under 50 cm⁻¹ aren't counted among the strongest, in the shares or in the efficiencies. They lie close to the laser's own line, and their areas go nearly as the inverse square of an unsure frequency. As calculated, and in percent of the strongest line above 50 cm⁻¹, those areas are 198 at 44 and 49 at 46 cm⁻¹.", "The line at 74 cm⁻¹ is 83% as strong as the strongest, so a small error could make them change places.", "In the vibration at 64 cm⁻¹, with the largest move of an atom taken as 0.1 Å, the first-order changes of length include −0.03 to +0.03 Å for Zn–Se (2.44 to 2.47 Å long, and changing most at 2.44), −0.02 to +0.02 Å for Mg–Se (2.55 to 2.57 Å long) and −0.02 to +0.02 Å for Cd–Se (2.63 Å long).", "For the three strongest lines above 50 cm⁻¹, the sites with at least 15% of the kinetic energy are: Cd (32%), Zn (30%) and Se2 (23%) in the B2 line at 64 cm⁻¹; Cd (34%) and Se3 (32%) in the A1 line at 74 cm⁻¹; Se2 (43%) and Zn (25%) in the A1 line at 120 cm⁻¹. An element's sites are numbered in the structure's order.", "With a least direct gap of only 1.96 eV in r²SCAN+rVV10, the Raman strengths are rough, and in our test a gap of 1.2 eV gave ZnO the wrong strongest line. They grow fast as a gap narrows, so any error in the gap shows in them, and a laser of 2.33 eV that is near the real gap, or above it, gives other strengths, by resonance.", "Polar modes are given at their transverse frequencies, with only the Raman area that is scattered within about 15 cm⁻¹ of those. Their longitudinal and oblique waves scatter at other frequencies, up to 327 cm⁻¹, and are left out of the lines, the total and the shares.", "A separate calculation of its harmonic spectrum, by frozen waves, found no imaginary mode at its own wavevectors."]}, "run_times": {"this_property": ["r²SCAN+rVV10 finite-difference Γ-point phonons with their ground state (10 atoms, 64 k-points): 91 s on 16 vCPUs (AMD EPYC).", "r²SCAN DFPT permittivity and Born charges with their ground state (10 atoms, 64 k-points, 432-point k-mesh for the density and further k-points of its own for the field's response): 2.0 min on 4 vCPUs (AMD EPYC 9R45).", "r²SCAN DFPT Raman tensors and χ⁽²⁾ with their ground state (10 atoms, 48 k-points, 384-point k-mesh for the density and further k-points of its own for the field's response): 5.7 min on 16 vCPUs (AMD EPYC).", "Together these used 2.0 vCPU-hours."]}}